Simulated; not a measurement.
{"formula": "Pd6Ag2P", "space_group": "Fm-3m", "property": "relaxed structure and formation energy", "method": {"name": "r²SCAN", "program": "dft", "known_error": "On alloys and other crystals with few anions or none in our tests, it missed measured formation enthalpies by 0.05 eV per atom and volumes by 1.5% on average. Its competing phases and elements may have used any of our builds. Put on one zero, their energies agreed within 0.13 meV per atom in nine of ten, but about one magnetic run in fifty ended in another state."}, "notes": ["A learned potential took the relaxation's first steps, and DFT finished it. No distortion of lower symmetry was looked for, except any that an order of spins or orbitals brings, so the crystal may be unstable against one.", "The hull is built from a list of measured and predicted phases of these elements, in the same method. Most of those were relaxed by a learned potential and then loosely by DFT, which in a few left the potential's cell as it was.", "In our tests the cohesive energies of 22 transition metals missed by 0.4 eV per atom on average, and a compound carries its elements' errors in proportion.", "The states at the Fermi level are averaged over about 0.1 eV.", "The formation energy is relative to fcc Pd (ferromagnetic in r²SCAN, unlike the real metal; the moments lower that metal by about 10 meV per Pd atom), fcc Ag and black P (measured enthalpies usually start from red P or else from white P, which lies higher).", "Our list of phases has no other structure of this formula, so none was compared."], "values": {"formation_energy_eV_per_atom": -0.269, "energy_above_hull_meV_per_atom": 7, "cohesive_energy_eV_per_atom": 4.02, "band_gap_eV": 0.0, "states_at_fermi_level_per_eV_per_atom": 0.35, "unenhanced_sommerfeld_coefficient_mJ_per_K2_per_mol_of_atoms": 0.82, "density_g_per_cm3": 10.24, "volume_Å3_per_atom": 15.96, "magnetic_order": "none", "dimensions_of_bonding": 3, "is_polar": false, "nearest_neighbours_Å": {"Pd–P": 2.2, "Pd–Ag": 2.94}, "neighbours": {"Pd": "1 P at 2.20 Å, 4 Pd at 2.76 Å and 4 Ag at 2.94 Å", "Ag": "12 Pd at 2.94 Å [cuboctahedron]", "P": "6 Pd at 2.20 Å [PPd₆ octahedron]"}, "lowest_mixture_of_other_formulas": [{"formula": "PdAg", "space_group": "R-3m", "share_of_atoms": 0.374, "formation_energy_eV_per_atom": -0.076, "structure_is_from": "the Materials Project"}, {"formula": "Pd20Ag3P6", "space_group": "Fm-3m", "share_of_atoms": 0.339, "formation_energy_eV_per_atom": -0.448, "structure_is_by_analogy": true}, {"formula": "Pd6P", "space_group": "P2_1/c", "share_of_atoms": 0.286, "formation_energy_eV_per_atom": -0.331, "structure_is_from": "the Materials Project"}], "energy_above_that_mixture_meV_per_atom": 7}, "structure": {"cell": {"a": 8.313}, "sites": [["Pd", "24e", 0.2649, 0, 0], ["Ag", "8c", 0.25, 0.25, 0.25], ["P", "4a", 0, 0, 0]], "relaxed_in": "r²SCAN", "before_relaxation": {"source": "a calculated one from the Alexandria database", "space_group": "Fm-3m", "cell": {"a": 8.389}, "sites": [["Pd", "24e", 0.265, 0, 0], ["Ag", "8c", 0.25, 0.25, 0.25], ["P", "4a", 0, 0, 0]]}}, "notes_on_the_results": {"notes": ["The relaxed crystal is itself among the listed phases, one from Alexandria.", "No lower state came from starting with parallel spins."]}, "run_times": {"relaxation_and_ground_state": ["The learned potential PET-MAD, first guess at the structure, which DFT may not use (9 atoms): 9 s on 4 vCPUs (AMD EPYC).", "r²SCAN single point, 5 runs (9 atoms): from 5 s (6×6×6 k-mesh, light settings) to 9 s (9×9×9 k-mesh) on 4 vCPUs (AMD EPYC), summing to 38 s.", "r²SCAN relaxation (9 atoms, 7×7×7 k-mesh, 5 steps): 13 s on 4 vCPUs (AMD EPYC).", "r²SCAN single point with band energies (9 atoms, 7×7×7 k-mesh, bands at 68 k-points): 13 s on 4 vCPUs (AMD EPYC).", "Together these used 4.9 vCPU-minutes."]}}